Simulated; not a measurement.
{"formula": "CaGa2S4", "space_group": "Fddd", "property": "surface energy and band edges", "of": {"face": "(0 1 0)", "terminations": ["half a plane of Ca, with S at 0.62 Å beneath it as cut", "half a plane of Ca, with S at 0.63 Å beneath it as cut"]}, "method": {"name": "r²SCAN on a slab", "program": "dft"}, "notes": ["The cut leaves half of one plane on each side, and a face that ends in a whole plane can have very different values.", "The cut breaks 13.0 Ca–S (3.00 to 3.07 Å) and 3.3 Ga–S (2.30 Å) bonds per nm², for the two new faces together.", "The slab's two sides differ, so its energy and stress are their means, and any pair of numbers is in the order of the terminations.", "The slab is bare and stoichiometric. A learned potential (PET-OMat) chose its cut.", "The remaining notes are on the crystal's structure and ground state.", "The gap in r²SCAN is typically 20 to 30% too narrow, by our tests."], "caution": "Some of these results are doubtful; see the notes after them.", "structure": {"origin_choice": 2, "cell": {"a": 12.15, "b": 20.129, "c": 20.23}, "sites": [["Ca", "8a", 0.125, 0.125, 0.125], ["Ca", "8b", 0.125, 0.125, 0.625], ["Ca", "16g", 0.125, 0.125, 0.3728], ["Ga", "32h", 0.0861, 0.3043, 0.2498], ["Ga", "32h", 0.1243, 0.2617, 0.7507], ["S", "32h", 0.0008, 0.3439, 0.4986], ["S", "32h", 0.0015, 0.2502, 0.6653], ["S", "32h", 0.0014, 0.0002, 0.9147], ["S", "32h", 0.0158, 0.0814, 0.7512]], "relaxed_in": "r²SCAN", "starting_structure": "a calculated one from the Materials Project", "slab": {"atoms": 168, "thickness_A": 30.2, "surface_cell": {"a": 11.8, "b": 11.8, "gamma": 118.0}}}, "values": {"mean_surface_energy_J_per_m2": null, "ionisation_energy_eV": null, "electron_affinity_eV": null}, "ground_state": {"method": "r²SCAN", "program": "dft", "energy_above_hull_meV_per_atom": 0, "magnetic_order": "none"}, "notes_on_the_results": {"notes": ["As cut, the slab has an electric field inside, from a polar cut or from charge that passes between its sides, and it wasn't relaxed. Another termination of this face needn't have one. Such a field tilts a slab's levels, and makes its energy depend on its thickness. So its figures are unreliable, and none is given as a value."], "on_the_method": {"known_error": "None applies, since it gives no value."}}, "run_times": {"this_property": ["The learned potential PET-OMat, first guess at the structure, which DFT may not use (56 atoms): 8 s on 4 vCPUs (AMD EPYC).", "The learned potential PET-OMat, screening and relaxations of candidate slabs, 4 runs: from 68 s (at most 128 atoms, 1 face) to 7.1 min (at most 200 atoms, 4 faces) on 16 vCPUs (AMD EPYC), summing to 16 min.", "r²SCAN single point, 26 runs: from 14 s (56 atoms, 12 k-points) to 22 min (168 atoms, 25 k-points, cell with vacuum) on 16 vCPUs, summing to 69 min.", "r²SCAN relaxation in a fixed cell, 10 runs (4 k-points, cell with vacuum): from 1.9 min (112 atoms, 5 steps) to 6.4 min (168 atoms, 5 steps) on 16 vCPUs (Intel Xeon), summing to 34 min.", "r²SCAN single point with band energies, 6 runs: from 16 s (56 atoms, 9 k-points, bands at 1 k-point) to 15 min (168 atoms, 4 k-points, bands at 14 k-points, cell with vacuum) on 16 vCPUs (Intel Xeon), summing to 61 min.", "r²SCAN single point with band energies (56 atoms, 4 k-points, bands at 1 k-point): 35 s on 4 vCPUs (Intel Xeon).", "HSE06 single point with band energies (56 atoms, 4 k-points, bands at 4 k-points): 89 s on 32 vCPUs (Intel Xeon).", "HSE06 single point, 5 runs (112 atoms, cell with vacuum): from 5.4 min (1 k-point) to 16 min (4 k-points) on 16 vCPUs, summing to 59 min.", "Together these used 65 vCPU-hours.", "These runs were for 6 cuts of its faces together."]}}